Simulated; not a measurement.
{"material": "amorphous Ti₀.₇Zn₀.₃O₁.₂₄N₀.₃₁ on GaN", "family": "amorphous insulators on GaN and silicon carbide", "design": {"channel": "GaN", "host": "Ti", "guest": "Zn", "share": 0.3, "nitrogen": 0.2}, "what": "one periodic stack of amorphous Ti₀.₇Zn₀.₃O₁.₂₄N₀.₃₁ and GaN(0001), with two interfaces", "formula": "Ga120Ti33Zn14H18N136O65", "method": "Quenched from the melt with the learned potential PET-MAD, and partly relaxed in r²SCAN with the channel's inner planes held. The barriers use this stack's line-up, HSE06 edges for the channel, and dielectric-dependent PBE0 edges for the vibrating glass. The channel is two mirrored halves, whose backs are capped with hydrogen and face each other across a gap.", "check_against_measurements": {"summary": "Barriers for holes were compared with 18 photoemission values from three groups, mostly of simple oxides on GaN. A change of insulator within one group's values was 0.63 eV off, against 1.03 eV for predicting no change, but among the metal oxides alone it was hardly better than predicting no change. Barriers for electrons failed the same check (1.6 eV off, no better than no change), and oxynitrides, the interface's own dipole and the other properties are unchecked.", "properties": {"barrier for holes": {"bar": "missed, with an error in a change of 0.63 eV, where 0.5 was allowed and predicting no change gives 1.03", "least_change_taken_as_resolved": "0.65 eV"}}, "failed": {"barrier for electrons": "an error in a change of 1.63 eV, against a bar of 0.50 and 1.60 for predicting no change"}}, "known_limit": "Against 12 measured cases on GaN and SiC, ten of this method's conduction edges were within about 0.8 eV, as often high as low. MgO's was about 3 eV too low, and that of an oxide of Al and Ti 1.5 eV too high. So a change in the barrier for electrons between insulators was no better than predicting none.", "caveats": ["By our own rule, a cell is partly crystallised if its cations' strongest Bragg peak is over half a perfect crystal's. Glassy ones have 0.15 to 0.4 of it, and some lie between.", "The hybrid's gaps of these glasses can miss those of real films by about 2 eV either way. Silica's is 9.9 eV against a measured 8.9 (Afanas'ev and Stesmans, 2000), and MgO's barriers on GaN are 2.3 eV for holes and 0.1 for electrons, against a measured 1.2 and 2.8 (Supardan and colleagues, 2019)."], "against_photoemission": "This very pair wasn't compared. In the check's TiO₂ on GaN, the insulator's conduction edge over the channel's valence edge is 0.53 eV above one group's measured value, and the barrier for holes is 0.34 eV above one group's measured value. Nitrogen moves the valence edge, and this design may miss by another amount.", "quench_ps": 14.7, "partly_crystallised": false, "strongest_bragg_peak_of_the_cations": 0.188, "barriers_ev": {"electrons": 0.413, "holes": 0.02}, "r2scan_gap_at_one_k_point_ev": 2.079, "largest_force_left_ev_angstrom": 0.113, "structure_from_learned_potential": {"lattice_angstrom": [[9.567, 5.524, 0.0], [-9.567, 5.524, 0.0], [0.0, 0.0, 46.031]], "sites_fractional": [["Ga", 0.9989, 0.5034, 0.6075], ["Ga", 0.1648, 0.8315, 0.6105], ["Ga", 0.9948, 0.997, 0.6105], ["Ga", 0.1627, 0.3317, 0.6083], ["Ga", 0.329, 0.6622, 0.6107], ["Ga", 0.3306, 0.1622, 0.6062], ["Ga", 0.4913, 0.4939, 0.6104], ["Ga", 0.6619, 0.8318, 0.6103], ["Ga", 0.5026, 0.0019, 0.6109], ["Ga", 0.6604, 0.332, 0.6092], ["Ga", 0.8278, 0.6662, 0.6083], ["Ga", 0.8315, 0.1715, 0.6097], ["N", 0.1674, 0.6679, 0.5955], ["N", 0.3328, 0.9956, 0.5953], ["N", 0.1606, 0.1621, 0.596], ["N", 0.3295, 0.4978, 0.5952], ["N", 0.4959, 0.8307, 0.5969], ["N", 0.4951, 0.3326, 0.5944], ["N", 0.6587, 0.6632, 0.5964], ["N", 0.83, 0.001, 0.5969], ["N", 0.6653, 0.1678, 0.595], ["N", 0.8295, 0.5006, 0.5953], ["N", 0.9974, 0.8329, 0.5962], ["N", 0.9979, 0.3348, 0.5949], ["Ga", 0.1676, 0.6673, 0.5532], ["Ga", 0.3338, 0.9987, 0.5531], ["Ga", 0.1654, 0.1659, 0.553], ["Ga", 0.3334, 0.5002, 0.5531], ["Ga", 0.4993, 0.8331, 0.5539], ["Ga", 0.5001, 0.334, 0.5526], ["Ga", 0.665, 0.6659, 0.5534], ["Ga", 0.8329, 0.0003, 0.5537], ["Ga", 0.6663, 0.1666, 0.5531], ["Ga", 0.8325, 0.4997, 0.5529], ["Ga", 0.0004, 0.8336, 0.5534], ["Ga", 0.9994, 0.3333, 0.5528], ["N", 0.0, 0.5, 0.5392], ["N", 0.1667, 0.8333, 0.5392], ["N", 0.0, 0.0, 0.5392], ["N", 0.1667, 0.3333, 0.5392], ["N", 0.3333, 0.6667, 0.5392], ["N", 0.3333, 0.1667, 0.5392], ["N", 0.5, 0.5, 0.5392], ["N", 0.6667, 0.8333, 0.5392], ["N", 0.5, 0.0, 0.5392], ["N", 0.6667, 0.3333, 0.5392], ["N", 0.8333, 0.6667, 0.5392], ["N", 0.8333, 0.1667, 0.5392], ["Ga", 0.0, 0.5, 0.4967], ["Ga", 0.1667, 0.8333, 0.4967], ["Ga", 0.0, 0.0, 0.4967], ["Ga", 0.1667, 0.3333, 0.4967], ["Ga", 0.3333, 0.6667, 0.4967], ["Ga", 0.3333, 0.1667, 0.4967], ["Ga", 0.5, 0.5, 0.4967], ["Ga", 0.6667, 0.8333, 0.4967], ["Ga", 0.5, 0.0, 0.4967], ["Ga", 0.6667, 0.3333, 0.4967], ["Ga", 0.8333, 0.6667, 0.4967], ["Ga", 0.8333, 0.1667, 0.4967], ["N", 0.1667, 0.6667, 0.4828], ["N", 0.3333, 1.0, 0.4828], ["N", 0.1667, 0.1667, 0.4828], ["N", 0.3333, 0.5, 0.4828], ["N", 0.5, 0.8333, 0.4828], ["N", 0.5, 0.3333, 0.4828], ["N", 0.6667, 0.6667, 0.4828], ["N", 0.8333, 1.0, 0.4828], ["N", 0.6667, 0.1667, 0.4828], ["N", 0.8333, 0.5, 0.4828], ["N", 0.0, 0.8333, 0.4828], ["N", 1.0, 0.3333, 0.4828], ["Ga", 0.1667, 0.6667, 0.4403], ["Ga", 0.3333, 1.0, 0.4403], ["Ga", 0.1667, 0.1667, 0.4403], ["Ga", 0.3333, 0.5, 0.4403], ["Ga", 0.5, 0.8333, 0.4403], ["Ga", 0.5, 0.3333, 0.4403], ["Ga", 0.6667, 0.6667, 0.4403], ["Ga", 0.8333, 1.0, 0.4403], ["Ga", 0.6667, 0.1667, 0.4403], ["Ga", 0.8333, 0.5, 0.4403], ["Ga", 0.0, 0.8333, 0.4403], ["Ga", 1.0, 0.3333, 0.4403], ["N", 0.0, 0.5, 0.4264], ["N", 0.1667, 0.8333, 0.4264], ["N", 0.0, 0.0, 0.4264], ["N", 0.1667, 0.3333, 0.4264], ["N", 0.3333, 0.6667, 0.4264], ["N", 0.3333, 0.1667, 0.4264], ["N", 0.5, 0.5, 0.4264], ["N", 0.6667, 0.8333, 0.4264], ["N", 0.5, 0.0, 0.4264], ["N", 0.6667, 0.3333, 0.4264], ["N", 0.8333, 0.6667, 0.4264], ["N", 0.8333, 0.1667, 0.4264], ["Ga", 0.0, 0.5, 0.3838], ["Ga", 0.1667, 0.8333, 0.3838], ["Ga", 0.0, 0.0, 0.3838], ["Ga", 0.1667, 0.3333, 0.3838], ["Ga", 0.3333, 0.6667, 0.3838], ["Ga", 0.3333, 0.1667, 0.3838], ["Ga", 0.5, 0.5, 0.3838], ["Ga", 0.6667, 0.8333, 0.3838], ["Ga", 0.5, 0.0, 0.3838], ["Ga", 0.6667, 0.3333, 0.3838], ["Ga", 0.8333, 0.6667, 0.3838], ["Ga", 0.8333, 0.1667, 0.3838], ["N", 0.1667, 0.6667, 0.3699], ["N", 0.3333, 1.0, 0.3699], ["N", 0.1667, 0.1667, 0.3699], ["N", 0.3333, 0.5, 0.3699], ["N", 0.5, 0.8333, 0.3699], ["N", 0.5, 0.3333, 0.3699], ["N", 0.6667, 0.6667, 0.3699], ["N", 0.8333, 1.0, 0.3699], ["N", 0.6667, 0.1667, 0.3699], ["N", 0.8333, 0.5, 0.3699], ["N", 0.0, 0.8333, 0.3699], ["N", 1.0, 0.3333, 0.3699], ["H", 0.3333, 1.0, 0.3478], ["H", 0.1667, 0.1667, 0.3478], ["H", 0.3333, 0.5, 0.3478], ["H", 0.5, 0.8333, 0.3478], ["H", 0.6667, 0.6667, 0.3478], ["H", 0.6667, 0.1667, 0.3478], ["H", 0.8333, 0.5, 0.3478], ["H", 0.0, 0.8333, 0.3478], ["H", 1.0, 0.3333, 0.3478], ["Ga", 0.0025, 0.5046, 0.9991], ["Ga", 0.1697, 0.837, 0.0009], ["Ga", 0.0028, 0.0071, 0.0022], ["Ga", 0.1706, 0.3416, 0.0003], ["Ga", 0.3352, 0.6678, 0.0], ["Ga", 0.34, 0.1761, 0.9981], ["Ga", 0.5117, 0.508, 0.9992], ["Ga", 0.6689, 0.8378, 0.0033], ["Ga", 0.5005, 0.0014, 0.0011], ["Ga", 0.6706, 0.3374, 0.0009], ["Ga", 0.8392, 0.6736, 0.9991], ["Ga", 0.8344, 0.1704, 0.9999], ["N", 0.168, 0.668, 0.0142], ["N", 0.3342, 0.0071, 0.0136], ["N", 0.1721, 0.1742, 0.0137], ["N", 0.3408, 0.5034, 0.0135], ["N", 0.5002, 0.8344, 0.0151], ["N", 0.5052, 0.3386, 0.0141], ["N", 0.6747, 0.6734, 0.0147], ["N", 0.8358, 0.0059, 0.0152], ["N", 0.6669, 0.1688, 0.0142], ["N", 0.8373, 0.5056, 0.0135], ["N", 0.0045, 0.8401, 0.0139], ["N", 0.0022, 0.338, 0.0137], ["Ga", 0.1667, 0.6663, 0.0564], ["Ga", 0.3333, 0.0015, 0.0561], ["Ga", 0.1684, 0.1682, 0.0563], ["Ga", 0.3348, 0.5005, 0.0561], ["Ga", 0.4995, 0.8331, 0.057], ["Ga", 0.5003, 0.3338, 0.0562], ["Ga", 0.6677, 0.6668, 0.0567], ["Ga", 0.8338, 0.0011, 0.0572], ["Ga", 0.6667, 0.1669, 0.0565], ["Ga", 0.8342, 0.501, 0.0561], ["Ga", 0.0003, 0.8337, 0.0564], ["Ga", 0.0003, 0.3341, 0.0562], ["N", 0.0, 0.5, 0.0703], ["N", 0.1667, 0.8333, 0.0703], ["N", 0.0, 0.0, 0.0703], ["N", 0.1667, 0.3333, 0.0703], ["N", 0.3333, 0.6667, 0.0703], ["N", 0.3333, 0.1667, 0.0703], ["N", 0.5, 0.5, 0.0703], ["N", 0.6667, 0.8333, 0.0703], ["N", 0.5, 0.0, 0.0703], ["N", 0.6667, 0.3333, 0.0703], ["N", 0.8333, 0.6667, 0.0703], ["N", 0.8333, 0.1667, 0.0703], ["Ga", 0.0, 0.5, 0.1128], ["Ga", 0.1667, 0.8333, 0.1128], ["Ga", 0.0, 0.0, 0.1128], ["Ga", 0.1667, 0.3333, 0.1128], ["Ga", 0.3333, 0.6667, 0.1128], ["Ga", 0.3333, 0.1667, 0.1128], ["Ga", 0.5, 0.5, 0.1128], ["Ga", 0.6667, 0.8333, 0.1128], ["Ga", 0.5, 0.0, 0.1128], ["Ga", 0.6667, 0.3333, 0.1128], ["Ga", 0.8333, 0.6667, 0.1128], ["Ga", 0.8333, 0.1667, 0.1128], ["N", 0.1667, 0.6667, 0.1268], ["N", 0.3333, 1.0, 0.1268], ["N", 0.1667, 0.1667, 0.1268], ["N", 0.3333, 0.5, 0.1268], ["N", 0.5, 0.8333, 0.1268], ["N", 0.5, 0.3333, 0.1268], ["N", 0.6667, 0.6667, 0.1268], ["N", 0.8333, 1.0, 0.1268], ["N", 0.6667, 0.1667, 0.1268], ["N", 0.8333, 0.5, 0.1268], ["N", 0.0, 0.8333, 0.1268], ["N", 1.0, 0.3333, 0.1268], ["Ga", 0.1667, 0.6667, 0.1693], ["Ga", 0.3333, 1.0, 0.1693], ["Ga", 0.1667, 0.1667, 0.1693], ["Ga", 0.3333, 0.5, 0.1693], ["Ga", 0.5, 0.8333, 0.1693], ["Ga", 0.5, 0.3333, 0.1693], ["Ga", 0.6667, 0.6667, 0.1693], ["Ga", 0.8333, 1.0, 0.1693], ["Ga", 0.6667, 0.1667, 0.1693], ["Ga", 0.8333, 0.5, 0.1693], ["Ga", 0.0, 0.8333, 0.1693], ["Ga", 1.0, 0.3333, 0.1693], ["N", 0.0, 0.5, 0.1832], ["N", 0.1667, 0.8333, 0.1832], ["N", 0.0, 0.0, 0.1832], ["N", 0.1667, 0.3333, 0.1832], ["N", 0.3333, 0.6667, 0.1832], ["N", 0.3333, 0.1667, 0.1832], ["N", 0.5, 0.5, 0.1832], ["N", 0.6667, 0.8333, 0.1832], ["N", 0.5, 0.0, 0.1832], ["N", 0.6667, 0.3333, 0.1832], ["N", 0.8333, 0.6667, 0.1832], ["N", 0.8333, 0.1667, 0.1832], ["Ga", 0.0, 0.5, 0.2257], ["Ga", 0.1667, 0.8333, 0.2257], ["Ga", 0.0, 0.0, 0.2257], ["Ga", 0.1667, 0.3333, 0.2257], ["Ga", 0.3333, 0.6667, 0.2257], ["Ga", 0.3333, 0.1667, 0.2257], ["Ga", 0.5, 0.5, 0.2257], ["Ga", 0.6667, 0.8333, 0.2257], ["Ga", 0.5, 0.0, 0.2257], ["Ga", 0.6667, 0.3333, 0.2257], ["Ga", 0.8333, 0.6667, 0.2257], ["Ga", 0.8333, 0.1667, 0.2257], ["N", 0.1667, 0.6667, 0.2396], ["N", 0.3333, 1.0, 0.2396], ["N", 0.1667, 0.1667, 0.2396], ["N", 0.3333, 0.5, 0.2396], ["N", 0.5, 0.8333, 0.2396], ["N", 0.5, 0.3333, 0.2396], ["N", 0.6667, 0.6667, 0.2396], ["N", 0.8333, 1.0, 0.2396], ["N", 0.6667, 0.1667, 0.2396], ["N", 0.8333, 0.5, 0.2396], ["N", 0.0, 0.8333, 0.2396], ["N", 1.0, 0.3333, 0.2396], ["H", 0.3333, 1.0, 0.2618], ["H", 0.1667, 0.1667, 0.2618], ["H", 0.3333, 0.5, 0.2618], ["H", 0.5, 0.8333, 0.2618], ["H", 0.6667, 0.6667, 0.2618], ["H", 0.6667, 0.1667, 0.2618], ["H", 0.8333, 0.5, 0.2618], ["H", 0.0, 0.8333, 0.2618], ["H", 1.0, 0.3333, 0.2618], ["N", 0.8166, 0.3122, 0.8494], ["Ti", 0.9813, 0.376, 0.6708], ["N", 0.8808, 0.9192, 0.7545], ["O", 0.8473, 0.6043, 0.9093], ["N", 0.2056, 0.7854, 0.768], ["N", 0.3472, 0.2181, 0.957], ["O", 0.871, 0.6971, 0.9594], ["Ti", 0.9588, 0.0157, 0.8885], ["Zn", 0.2771, 0.7322, 0.8786], ["N", 0.437, 0.0577, 0.7512], ["Ti", 0.4623, 0.667, 0.8242], ["O", 0.5413, 0.2768, 0.8424], ["Ti", 0.1713, 0.1858, 0.9446], ["O", 0.7313, 0.8395, 0.7059], ["Zn", 0.9649, 0.4089, 0.8228], ["O", 0.3039, 0.6589, 0.8108], ["Zn", 0.0112, 0.7705, 0.867], ["N", 0.7756, 0.0237, 0.9041], ["Ti", 0.84, 0.0319, 0.7275], ["Ti", 0.7387, 0.9801, 0.7914], ["Ti", 0.5841, 0.8836, 0.8884], ["O", 0.2527, 0.2276, 0.8327], ["Zn", 0.0144, 0.9553, 0.7847], ["Ti", 0.7447, 0.6762, 0.9271], ["N", 0.6411, 0.3347, 0.65], ["Ti", 0.4746, 0.5412, 0.8896], ["Zn", 0.3461, 0.9891, 0.6666], ["O", 0.8414, 0.3701, 0.692], ["O", 0.9094, 0.7695, 0.7], ["N", 0.5674, 0.4488, 0.9036], ["O", 0.8459, 0.5981, 0.8492], ["O", 0.6749, 0.3416, 0.9597], ["Ti", 0.3492, 0.0906, 0.7813], ["Zn", 0.7257, 0.4425, 0.8794], ["N", 0.9773, 0.1782, 0.8643], ["O", 0.8656, 0.8673, 0.9195], ["Ti", 0.3299, 0.816, 0.9429], ["O", 0.3061, 0.2649, 0.695], ["Ti", 0.3076, 0.4887, 0.674], ["O", 0.1665, 0.8073, 0.9608], ["O", 0.3294, 0.1502, 0.6467], ["O", 0.8187, 0.6728, 0.6494], ["O", 0.1087, 0.3687, 0.813], ["O", 0.8968, 0.1901, 0.749], ["O", 0.3252, 0.6255, 0.6506], ["O", 0.6011, 0.4235, 0.74], ["O", 0.4534, 0.7381, 0.8612], ["O", 0.0023, 0.047, 0.9623], ["Zn", 0.4989, 0.6689, 0.9457], ["Ti", 0.0227, 0.6998, 0.9311], ["Ti", 0.842, 0.2099, 0.8826], ["O", 0.1172, 0.6885, 0.7174], ["Zn", 0.5556, 0.8844, 0.675], ["O", 0.1645, 0.3458, 0.9588], ["Ti", 0.5286, 0.3668, 0.9418], ["O", 0.9324, 0.0592, 0.8062], ["Ti", 0.8156, 0.9981, 0.9437], ["O", 0.4467, 0.45, 0.6507], ["O", 0.0849, 0.475, 0.7578], ["O", 0.6315, 0.0515, 0.8645], ["O", 0.4584, 0.959, 0.9628], ["O", 0.3701, 0.6416, 0.7559], ["O", 0.6706, 0.8279, 0.6511], ["O", 0.0266, 0.8171, 0.8094], ["O", 0.4482, 0.2863, 0.7885], ["Ti", 0.0691, 0.2003, 0.8294], ["O", 0.6257, 0.8169, 0.8114], ["N", 0.1295, 0.4167, 0.6979], ["Ti", 0.8298, 0.3213, 0.9406], ["O", 0.1766, 0.8377, 0.65], ["N", 0.3279, 0.6575, 0.9586], ["O", 0.1446, 0.3266, 0.6485], ["O", 0.6565, 0.9346, 0.7551], ["Ti", 0.6454, 0.1777, 0.837], ["O", 0.0243, 0.1254, 0.711], ["Zn", 0.1153, 0.1667, 0.6716], ["O", 0.2371, 0.9615, 0.705], ["Zn", 0.5749, 0.0253, 0.733], ["O", 0.8969, 0.6645, 0.7576], ["N", 0.5274, 0.0205, 0.652], ["O", 0.9911, 0.5673, 0.801], ["Zn", 0.8095, 0.4992, 0.6635], ["N", 0.8142, 0.1617, 0.9588], ["O", 0.1612, 0.6439, 0.9153], ["Ti", 0.2937, 0.8613, 0.7296], ["O", 0.997, 0.52, 0.6479], ["O", 0.6758, 0.8462, 0.9625], ["O", 0.3262, 0.9735, 0.8128], ["O", 0.7125, 0.0819, 0.7022], ["O", 0.1274, 0.1346, 0.9082], ["N", 0.5953, 0.7173, 0.9063], ["Ti", 0.0486, 0.63, 0.7542], ["O", 0.418, 0.5021, 0.7975], ["Ti", 0.6683, 0.1871, 0.6723], ["Ti", 0.2479, 0.4988, 0.7792], ["Zn", 0.5209, 0.2382, 0.7339], ["O", 0.9753, 0.9825, 0.6527], ["O", 0.9881, 0.3441, 0.9132], ["O", 0.4319, 0.8679, 0.9067], ["Zn", 0.2004, 0.1089, 0.7229], ["O", 0.4753, 0.5158, 0.849], ["O", 0.22, 0.348, 0.7563], ["O", 0.4418, 0.5893, 0.7017], ["Ti", 0.5616, 0.4922, 0.7707], ["O", 0.9865, 0.4905, 0.9579], ["O", 0.685, 0.1011, 0.8043], ["O", 0.6258, 0.6652, 0.7519], ["O", 0.0953, 0.8317, 0.9063], ["N", 0.4394, 0.8417, 0.712], ["O", 0.9681, 0.9174, 0.8607], ["Ti", 0.8153, 0.7533, 0.7367], ["O", 0.8395, 0.211, 0.6498], ["O", 0.5218, 0.199, 0.6942], ["N", 0.5606, 0.535, 0.9585], ["O", 0.7407, 0.2924, 0.9058], ["O", 0.1616, 0.7406, 0.8501], ["O", 0.6856, 0.5358, 0.7998], ["Ti", 0.1949, 0.7901, 0.8105], ["Ti", 0.0737, 0.3229, 0.7337], ["Ti", 0.4351, 0.347, 0.8268], ["O", 0.2963, 0.4859, 0.9065], ["Ti", 0.8728, 0.6327, 0.811], ["O", 0.1903, 0.0665, 0.7644], ["Ti", 0.8231, 0.8242, 0.67], ["Ti", 0.5056, 0.7225, 0.7292], ["Zn", 0.0745, 0.7765, 0.6847], ["Ti", 0.1588, 0.4789, 0.9296], ["Ti", 0.4547, 0.2949, 0.6685]]}, "structure_after_r2scan": {"lattice_angstrom": [[9.567, 5.524, 0.0], [-9.567, 5.524, 0.0], [0.0, 0.0, 46.031]], "sites_fractional": [["Ga", 0.9988, 0.501, 0.6076], ["Ga", 0.1646, 0.8294, 0.6105], ["Ga", 0.9939, 0.9937, 0.6106], ["Ga", 0.1625, 0.3292, 0.6083], ["Ga", 0.33, 0.6604, 0.6109], ["Ga", 0.3306, 0.1599, 0.6063], ["Ga", 0.4917, 0.4915, 0.6103], ["Ga", 0.662, 0.8285, 0.61], ["Ga", 0.5018, 0.9992, 0.6111], ["Ga", 0.6605, 0.3301, 0.6097], ["Ga", 0.8273, 0.663, 0.6081], ["Ga", 0.831, 0.1692, 0.6098], ["N", 0.168, 0.6655, 0.5957], ["N", 0.3325, 0.9935, 0.5952], ["N", 0.1603, 0.1596, 0.596], ["N", 0.3294, 0.496, 0.5955], ["N", 0.4961, 0.8286, 0.5966], ["N", 0.4949, 0.3303, 0.5943], ["N", 0.6584, 0.6604, 0.5958], ["N", 0.8298, 0.999, 0.5969], ["N", 0.6649, 0.1656, 0.5952], ["N", 0.8298, 0.4981, 0.5952], ["N", 0.9972, 0.8305, 0.5961], ["N", 0.9978, 0.3326, 0.595], ["Ga", 0.1678, 0.6672, 0.5534], ["Ga", 0.3338, 0.9984, 0.5532], ["Ga", 0.1654, 0.1655, 0.5531], ["Ga", 0.3334, 0.5002, 0.5533], ["Ga", 0.4992, 0.8329, 0.5539], ["Ga", 0.5001, 0.3339, 0.5527], ["Ga", 0.6649, 0.6655, 0.5533], ["Ga", 0.8329, 0.0002, 0.5538], ["Ga", 0.6662, 0.1664, 0.5533], ["Ga", 0.8325, 0.4994, 0.553], ["Ga", 0.0003, 0.8334, 0.5534], ["Ga", 0.9994, 0.3331, 0.5529], ["N", 0.0, 0.5, 0.5392], ["N", 0.1667, 0.8333, 0.5392], ["N", 0.0, 0.0, 0.5392], ["N", 0.1667, 0.3333, 0.5392], ["N", 0.3333, 0.6667, 0.5392], ["N", 0.3333, 0.1667, 0.5392], ["N", 0.5, 0.5, 0.5392], ["N", 0.6667, 0.8333, 0.5392], ["N", 0.5, 0.0, 0.5392], ["N", 0.6667, 0.3333, 0.5392], ["N", 0.8333, 0.6667, 0.5392], ["N", 0.8333, 0.1667, 0.5392], ["Ga", 0.0, 0.5, 0.4967], ["Ga", 0.1667, 0.8333, 0.4967], ["Ga", 0.0, 0.0, 0.4967], ["Ga", 0.1667, 0.3333, 0.4967], ["Ga", 0.3333, 0.6667, 0.4967], ["Ga", 0.3333, 0.1667, 0.4967], ["Ga", 0.5, 0.5, 0.4967], ["Ga", 0.6667, 0.8333, 0.4967], ["Ga", 0.5, 0.0, 0.4967], ["Ga", 0.6667, 0.3333, 0.4967], ["Ga", 0.8333, 0.6667, 0.4967], ["Ga", 0.8333, 0.1667, 0.4967], ["N", 0.1667, 0.6667, 0.4828], ["N", 0.3333, 1.0, 0.4828], ["N", 0.1667, 0.1667, 0.4828], ["N", 0.3333, 0.5, 0.4828], ["N", 0.5, 0.8333, 0.4828], ["N", 0.5, 0.3333, 0.4828], ["N", 0.6667, 0.6667, 0.4828], ["N", 0.8333, 1.0, 0.4828], ["N", 0.6667, 0.1667, 0.4828], ["N", 0.8333, 0.5, 0.4828], ["N", 0.0, 0.8333, 0.4828], ["N", 1.0, 0.3333, 0.4828], ["Ga", 0.1667, 0.6667, 0.4403], ["Ga", 0.3333, 1.0, 0.4403], ["Ga", 0.1667, 0.1667, 0.4403], ["Ga", 0.3333, 0.5, 0.4403], ["Ga", 0.5, 0.8333, 0.4403], ["Ga", 0.5, 0.3333, 0.4403], ["Ga", 0.6667, 0.6667, 0.4403], ["Ga", 0.8333, 1.0, 0.4403], ["Ga", 0.6667, 0.1667, 0.4403], ["Ga", 0.8333, 0.5, 0.4403], ["Ga", 0.0, 0.8333, 0.4403], ["Ga", 1.0, 0.3333, 0.4403], ["N", 0.0, 0.5, 0.4264], ["N", 0.1667, 0.8333, 0.4264], ["N", 0.0, 0.0, 0.4264], ["N", 0.1667, 0.3333, 0.4264], ["N", 0.3333, 0.6667, 0.4264], ["N", 0.3333, 0.1667, 0.4264], ["N", 0.5, 0.5, 0.4264], ["N", 0.6667, 0.8333, 0.4264], ["N", 0.5, 0.0, 0.4264], ["N", 0.6667, 0.3333, 0.4264], ["N", 0.8333, 0.6667, 0.4264], ["N", 0.8333, 0.1667, 0.4264], ["Ga", 0.0, 0.5, 0.3838], ["Ga", 0.1667, 0.8333, 0.3838], ["Ga", 0.0, 0.0, 0.3838], ["Ga", 0.1667, 0.3333, 0.3838], ["Ga", 0.3333, 0.6667, 0.3838], ["Ga", 0.3333, 0.1667, 0.3838], ["Ga", 0.5, 0.5, 0.3838], ["Ga", 0.6667, 0.8333, 0.3838], ["Ga", 0.5, 0.0, 0.3838], ["Ga", 0.6667, 0.3333, 0.3838], ["Ga", 0.8333, 0.6667, 0.3838], ["Ga", 0.8333, 0.1667, 0.3838], ["N", 0.1667, 0.6667, 0.3699], ["N", 0.3333, 1.0, 0.3699], ["N", 0.1667, 0.1667, 0.3699], ["N", 0.3333, 0.5, 0.3699], ["N", 0.5, 0.8333, 0.3699], ["N", 0.5, 0.3333, 0.3699], ["N", 0.6667, 0.6667, 0.3699], ["N", 0.8333, 1.0, 0.3699], ["N", 0.6667, 0.1667, 0.3699], ["N", 0.8333, 0.5, 0.3699], ["N", 0.0, 0.8333, 0.3699], ["N", 1.0, 0.3333, 0.3699], ["H", 0.3333, 1.0, 0.3478], ["H", 0.1667, 0.1667, 0.3478], ["H", 0.3333, 0.5, 0.3478], ["H", 0.5, 0.8333, 0.3478], ["H", 0.6667, 0.6667, 0.3478], ["H", 0.6667, 0.1667, 0.3478], ["H", 0.8333, 0.5, 0.3478], ["H", 0.0, 0.8333, 0.3478], ["H", 1.0, 0.3333, 0.3478], ["Ga", 0.0023, 0.503, 0.9989], ["Ga", 0.1696, 0.8351, 0.0003], ["Ga", 0.0033, 0.0058, 0.0022], ["Ga", 0.1707, 0.3406, 0.0002], ["Ga", 0.3353, 0.6663, 0.9996], ["Ga", 0.3403, 0.175, 0.9978], ["Ga", 0.5123, 0.5065, 0.9987], ["Ga", 0.6694, 0.8366, 0.0028], ["Ga", 0.5002, 0.9999, 0.0008], ["Ga", 0.6712, 0.336, 0.0006], ["Ga", 0.8393, 0.6725, 0.9992], ["Ga", 0.8345, 0.1689, 0.9998], ["N", 0.1682, 0.6669, 0.014], ["N", 0.334, 0.0054, 0.0133], ["N", 0.1724, 0.1735, 0.0136], ["N", 0.3412, 0.5022, 0.0134], ["N", 0.5009, 0.8334, 0.0148], ["N", 0.5058, 0.3374, 0.0139], ["N", 0.6748, 0.6723, 0.0146], ["N", 0.8362, 0.0045, 0.015], ["N", 0.667, 0.1675, 0.014], ["N", 0.8375, 0.5045, 0.0134], ["N", 0.0052, 0.839, 0.0138], ["N", 0.0023, 0.337, 0.0136], ["Ga", 0.1666, 0.6662, 0.0562], ["Ga", 0.3332, 0.0012, 0.0559], ["Ga", 0.1685, 0.1683, 0.0562], ["Ga", 0.3349, 0.5004, 0.0559], ["Ga", 0.4995, 0.833, 0.0567], ["Ga", 0.5004, 0.3337, 0.0561], ["Ga", 0.6677, 0.6667, 0.0566], ["Ga", 0.8336, 0.001, 0.057], ["Ga", 0.6665, 0.1667, 0.0564], ["Ga", 0.8341, 0.5008, 0.056], ["Ga", 0.0005, 0.8336, 0.0564], ["Ga", 0.0003, 0.334, 0.0561], ["N", 0.0, 0.5, 0.0703], ["N", 0.1667, 0.8333, 0.0703], ["N", 0.0, 0.0, 0.0703], ["N", 0.1667, 0.3333, 0.0703], ["N", 0.3333, 0.6667, 0.0703], ["N", 0.3333, 0.1667, 0.0703], ["N", 0.5, 0.5, 0.0703], ["N", 0.6667, 0.8333, 0.0703], ["N", 0.5, 0.0, 0.0703], ["N", 0.6667, 0.3333, 0.0703], ["N", 0.8333, 0.6667, 0.0703], ["N", 0.8333, 0.1667, 0.0703], ["Ga", 0.0, 0.5, 0.1128], ["Ga", 0.1667, 0.8333, 0.1128], ["Ga", 0.0, 0.0, 0.1128], ["Ga", 0.1667, 0.3333, 0.1128], ["Ga", 0.3333, 0.6667, 0.1128], ["Ga", 0.3333, 0.1667, 0.1128], ["Ga", 0.5, 0.5, 0.1128], ["Ga", 0.6667, 0.8333, 0.1128], ["Ga", 0.5, 0.0, 0.1128], ["Ga", 0.6667, 0.3333, 0.1128], ["Ga", 0.8333, 0.6667, 0.1128], ["Ga", 0.8333, 0.1667, 0.1128], ["N", 0.1667, 0.6667, 0.1268], ["N", 0.3333, 1.0, 0.1268], ["N", 0.1667, 0.1667, 0.1268], ["N", 0.3333, 0.5, 0.1268], ["N", 0.5, 0.8333, 0.1268], ["N", 0.5, 0.3333, 0.1268], ["N", 0.6667, 0.6667, 0.1268], ["N", 0.8333, 1.0, 0.1268], ["N", 0.6667, 0.1667, 0.1268], ["N", 0.8333, 0.5, 0.1268], ["N", 0.0, 0.8333, 0.1268], ["N", 1.0, 0.3333, 0.1268], ["Ga", 0.1667, 0.6667, 0.1693], ["Ga", 0.3333, 1.0, 0.1693], ["Ga", 0.1667, 0.1667, 0.1693], ["Ga", 0.3333, 0.5, 0.1693], ["Ga", 0.5, 0.8333, 0.1693], ["Ga", 0.5, 0.3333, 0.1693], ["Ga", 0.6667, 0.6667, 0.1693], ["Ga", 0.8333, 1.0, 0.1693], ["Ga", 0.6667, 0.1667, 0.1693], ["Ga", 0.8333, 0.5, 0.1693], ["Ga", 0.0, 0.8333, 0.1693], ["Ga", 1.0, 0.3333, 0.1693], ["N", 0.0, 0.5, 0.1832], ["N", 0.1667, 0.8333, 0.1832], ["N", 0.0, 0.0, 0.1832], ["N", 0.1667, 0.3333, 0.1832], ["N", 0.3333, 0.6667, 0.1832], ["N", 0.3333, 0.1667, 0.1832], ["N", 0.5, 0.5, 0.1832], ["N", 0.6667, 0.8333, 0.1832], ["N", 0.5, 0.0, 0.1832], ["N", 0.6667, 0.3333, 0.1832], ["N", 0.8333, 0.6667, 0.1832], ["N", 0.8333, 0.1667, 0.1832], ["Ga", 0.0, 0.5, 0.2257], ["Ga", 0.1667, 0.8333, 0.2257], ["Ga", 0.0, 0.0, 0.2257], ["Ga", 0.1667, 0.3333, 0.2257], ["Ga", 0.3333, 0.6667, 0.2257], ["Ga", 0.3333, 0.1667, 0.2257], ["Ga", 0.5, 0.5, 0.2257], ["Ga", 0.6667, 0.8333, 0.2257], ["Ga", 0.5, 0.0, 0.2257], ["Ga", 0.6667, 0.3333, 0.2257], ["Ga", 0.8333, 0.6667, 0.2257], ["Ga", 0.8333, 0.1667, 0.2257], ["N", 0.1667, 0.6667, 0.2396], ["N", 0.3333, 1.0, 0.2396], ["N", 0.1667, 0.1667, 0.2396], ["N", 0.3333, 0.5, 0.2396], ["N", 0.5, 0.8333, 0.2396], ["N", 0.5, 0.3333, 0.2396], ["N", 0.6667, 0.6667, 0.2396], ["N", 0.8333, 1.0, 0.2396], ["N", 0.6667, 0.1667, 0.2396], ["N", 0.8333, 0.5, 0.2396], ["N", 0.0, 0.8333, 0.2396], ["N", 1.0, 0.3333, 0.2396], ["H", 0.3333, 1.0, 0.2618], ["H", 0.1667, 0.1667, 0.2618], ["H", 0.3333, 0.5, 0.2618], ["H", 0.5, 0.8333, 0.2618], ["H", 0.6667, 0.6667, 0.2618], ["H", 0.6667, 0.1667, 0.2618], ["H", 0.8333, 0.5, 0.2618], ["H", 0.0, 0.8333, 0.2618], ["H", 1.0, 0.3333, 0.2618], ["N", 0.8148, 0.3064, 0.8491], ["Ti", 0.9788, 0.3719, 0.671], ["N", 0.8997, 0.9135, 0.7515], ["O", 0.8441, 0.5998, 0.9099], ["N", 0.2077, 0.7747, 0.7673], ["N", 0.3474, 0.2149, 0.9566], ["O", 0.8724, 0.6958, 0.9596], ["Ti", 0.9597, 0.0119, 0.8878], ["Zn", 0.2788, 0.7261, 0.8784], ["N", 0.4434, 0.0477, 0.7511], ["Ti", 0.462, 0.6563, 0.8245], ["O", 0.5361, 0.2655, 0.8427], ["Ti", 0.1711, 0.1832, 0.9445], ["O", 0.7383, 0.8362, 0.7056], ["Zn", 0.9685, 0.4029, 0.8235], ["O", 0.3045, 0.6501, 0.8105], ["Zn", 0.0199, 0.7721, 0.8653], ["N", 0.7766, 0.0175, 0.9036], ["Ti", 0.8491, 0.0225, 0.728], ["Ti", 0.7345, 0.9739, 0.7927], ["Ti", 0.584, 0.875, 0.8885], ["O", 0.2471, 0.2132, 0.8323], ["Zn", 0.0175, 0.9452, 0.7845], ["Ti", 0.7496, 0.6784, 0.9278], ["N", 0.6411, 0.3301, 0.6502], ["Ti", 0.4738, 0.5325, 0.8896], ["Zn", 0.3464, 0.9888, 0.6674], ["O", 0.8447, 0.3706, 0.6926], ["O", 0.9015, 0.7459, 0.6983], ["N", 0.5593, 0.4326, 0.9029], ["O", 0.8521, 0.5942, 0.8495], ["O", 0.6768, 0.3374, 0.9595], ["Ti", 0.3553, 0.0796, 0.7814], ["Zn", 0.7295, 0.4384, 0.8795], ["N", 0.9757, 0.1724, 0.8637], ["O", 0.8702, 0.8658, 0.9192], ["Ti", 0.3318, 0.8152, 0.9427], ["O", 0.3082, 0.2604, 0.6946], ["Ti", 0.3084, 0.4831, 0.6743], ["O", 0.1676, 0.8057, 0.9602], ["O", 0.3314, 0.1463, 0.6465], ["O", 0.8148, 0.6665, 0.6485], ["O", 0.1078, 0.3571, 0.8125], ["O", 0.9044, 0.1848, 0.7483], ["O", 0.3434, 0.6384, 0.6516], ["O", 0.6059, 0.4131, 0.741], ["O", 0.4541, 0.7315, 0.8611], ["O", 0.0043, 0.0432, 0.9622], ["Zn", 0.4981, 0.6638, 0.9451], ["Ti", 0.0245, 0.6971, 0.9305], ["Ti", 0.8392, 0.2021, 0.8824], ["O", 0.1205, 0.6814, 0.7167], ["Zn", 0.5026, 0.8315, 0.6701], ["O", 0.1653, 0.3438, 0.9588], ["Ti", 0.5309, 0.3631, 0.9416], ["O", 0.9272, 0.0471, 0.8053], ["Ti", 0.8189, 0.9963, 0.9433], ["O", 0.4461, 0.4444, 0.6501], ["O", 0.0909, 0.4667, 0.7573], ["O", 0.6325, 0.0446, 0.8646], ["O", 0.4607, 0.9583, 0.9623], ["O", 0.3757, 0.6295, 0.7558], ["O", 0.666, 0.8161, 0.6505], ["O", 0.0312, 0.8083, 0.8091], ["O", 0.4506, 0.2764, 0.789], ["Ti", 0.0655, 0.1883, 0.8288], ["O", 0.6233, 0.8064, 0.8115], ["N", 0.1345, 0.4159, 0.6972], ["Ti", 0.8325, 0.3179, 0.9403], ["O", 0.1778, 0.8346, 0.6499], ["N", 0.3284, 0.6559, 0.9582], ["O", 0.1476, 0.3249, 0.6484], ["O", 0.6675, 0.9301, 0.7554], ["Ti", 0.6427, 0.1702, 0.8376], ["O", 0.0319, 0.1247, 0.7102], ["Zn", 0.1201, 0.1617, 0.671], ["O", 0.2384, 0.9547, 0.7053], ["Zn", 0.5774, 0.0104, 0.7322], ["O", 0.9009, 0.6534, 0.7566], ["N", 0.5229, 0.0057, 0.6521], ["O", 0.9971, 0.5593, 0.8006], ["Zn", 0.8069, 0.4954, 0.6651], ["N", 0.8175, 0.1588, 0.9586], ["O", 0.16, 0.6392, 0.9148], ["Ti", 0.2951, 0.8529, 0.7293], ["O", 0.9979, 0.5159, 0.6478], ["O", 0.6801, 0.8439, 0.9621], ["O", 0.334, 0.9598, 0.8123], ["O", 0.7176, 0.086, 0.7024], ["O", 0.1252, 0.1331, 0.9082], ["N", 0.597, 0.7108, 0.9061], ["Ti", 0.0515, 0.6196, 0.7533], ["O", 0.4191, 0.4913, 0.7977], ["Ti", 0.6647, 0.1688, 0.6733], ["Ti", 0.2485, 0.4852, 0.7788], ["Zn", 0.5295, 0.2285, 0.7341], ["O", 0.9728, 0.9773, 0.6524], ["O", 0.9888, 0.3394, 0.9128], ["O", 0.4312, 0.8621, 0.9064], ["Zn", 0.2062, 0.1078, 0.7236], ["O", 0.4738, 0.5066, 0.8491], ["O", 0.2231, 0.337, 0.7558], ["O", 0.445, 0.5773, 0.7015], ["Ti", 0.5664, 0.4851, 0.7711], ["O", 0.9871, 0.4867, 0.9578], ["O", 0.6786, 0.0935, 0.8044], ["O", 0.6324, 0.6571, 0.751], ["O", 0.0964, 0.8268, 0.9053], ["N", 0.4394, 0.8279, 0.7119], ["O", 0.9731, 0.9168, 0.8598], ["Ti", 0.8208, 0.7416, 0.7354], ["O", 0.8382, 0.208, 0.6497], ["O", 0.5225, 0.1927, 0.6938], ["N", 0.562, 0.5315, 0.9581], ["O", 0.742, 0.2874, 0.9056], ["O", 0.1624, 0.7302, 0.8497], ["O", 0.6928, 0.5329, 0.7995], ["Ti", 0.2042, 0.776, 0.81], ["Ti", 0.0784, 0.3144, 0.7328], ["Ti", 0.4301, 0.3342, 0.8269], ["O", 0.2961, 0.4813, 0.9064], ["Ti", 0.8799, 0.626, 0.8111], ["O", 0.1971, 0.057, 0.7645], ["Ti", 0.8181, 0.8177, 0.6695], ["Ti", 0.5085, 0.7115, 0.7292], ["Zn", 0.0747, 0.7691, 0.6843], ["Ti", 0.1588, 0.4753, 0.9293], ["Ti", 0.4597, 0.293, 0.6681]]}, "definitions": "The barrier for holes is the channel's valence edge less the insulator's, and that for electrons is the insulator's conduction edge less the channel's. By our own rule, the glass's valence edge passes over one filled level for every 20 anions, which in oxides usually puts it 0.2 to 0.7 eV under the highest, and with nitrogen can put it further. Its conduction edge passes over up to as many empty levels that are spread over fewer than ten atoms.", "run_times": ["r²SCAN and HSE06 on the channel's crystal (4 atoms): 11 s on 16 vCPUs (Intel Xeon).", "melt, quench and vibrations of the glass with PET-MAD, 6 runs (112 atoms): 2,513 to 3,206 s each on 4 vCPUs (AMD EPYC).", "r²SCAN relaxation of the glass in the DFT code, 6 runs (112 atoms): 380 to 791 s each on 16 vCPUs (Intel Xeon).", "levels of the glass in the DFT code, once with HSE06 and twice with dielectric-dependent PBE0, 6 runs (112 atoms): 504 to 1,305 s each on 16 vCPUs (Intel Xeon).", "melt and quench of the insulator on the channel with PET-MAD, 10 runs (296 atoms): 675 to 3,005 s each on 16 vCPUs (AMD EPYC, Intel Xeon).", "r²SCAN relaxation of the stack in the DFT code, 10 runs (386 atoms): 637 to 1,239 s each on 16 vCPUs (Intel Xeon)."]}